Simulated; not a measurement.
{"formula": "AgP15", "space_group": "P-1", "property": "point defect", "of": {"defect": "interstitial H"}, "method": {"name": "HSE06 supercell at one k-point, with the atoms held where r²SCAN+rVV10 left them after a search in PBEsol, and corrected for its size", "program": "VASP 6.6.1, with our DFT code for the band gap and the permittivities, and pydefect 0.10.1 for the correction", "known_error": "This sort of defect wasn't checked systematically, but donors' levels deeper than 0.1 eV were 0.3 eV from measured ones on average, and anion vacancies' 0.5 eV."}, "notes": ["Only a few of its possible places were calculated, so a lower one may have been missed. Only the nearest neighbours are listed, so longer bonds may be left out.", "The remaining notes are on the crystal's structure and ground state.", "The gap in r²SCAN+rVV10 is typically 20 to 30% too narrow, by our tests."], "structure": {"cell": {"a": 6.986, "b": 8.995, "c": 11.19, "alpha": 100.17, "beta": 99.12, "gamma": 106.04}, "sites": [["Ag", "2i", 0.1678, 0.2754, 0.5006], ["P", "2i", 0.0398, 0.8372, 0.3475], ["P", "2i", 0.0568, 0.4525, 0.2275], ["P", "2i", 0.1099, 0.2362, 0.8538], ["P", "2i", 0.1206, 0.6519, 0.6434], ["P", "2i", 0.1682, 0.8271, 0.0722], ["P", "2i", 0.1813, 0.4949, 0.9027], ["P", "2i", 0.1966, 0.0773, 0.1479], ["P", "2i", 0.2446, 0.6856, 0.3464], ["P", "2i", 0.2684, 0.0797, 0.3506], ["P", "2i", 0.2797, 0.8825, 0.7758], ["P", "2i", 0.3667, 0.5488, 0.6286], ["P", "2i", 0.4111, 0.7758, 0.21], ["P", "2i", 0.459, 0.5674, 0.8262], ["P", "2i", 0.449, 0.9979, 0.651], ["P", "2i", 0.4857, 0.177, 0.095]], "relaxed_in": "r²SCAN+rVV10", "starting_structure": "a calculated one from the Materials Project"}, "values": {"host_band_gap_eV": 1.65, "stable_charges": [1, -1], "transition_levels": [{"charges": "+1/-1", "above_valence_band_eV": 1.38, "below_conduction_band_eV": 0.26}]}, "ground_state": {"method": "r²SCAN+rVV10", "program": "our DFT code", "energy_above_hull_meV_per_atom": 6, "magnetic_order": "none"}, "notes_on_the_results": {"notes": ["Charges from +1 to −1 were calculated, in a supercell of 64 atoms whose images lie 9.7 Å apart. There, at one k-point, VASP relaxed twelve defect structures with PBEsol, and then, with r²SCAN+rVV10, the best at each charge that the defect held. A relaxation stops, often at its first step in the second functional, once it is predicted to gain under 4 meV more in the first or 8 meV in the second, and that gain is counted. One that runs out of steps may have up to 50 meV left. The size correction (after Kumagai and Oba) uses a static permittivity of 8.7 to 13.1 by axis.", "VASP then ran HSE06 on three of the defect's structures and on the perfect cell, with the atoms held. Those are the states that were stable in r²SCAN or might become so, and the hybrid hasn't tested any other charge. The valence-band top is the perfect cell's highest level, moved by r²SCAN's step from its k-point to the true top, and the gap of 1.6 eV is HSE06's by our DFT code.", "As the Fermi level rises through the gap, the defect's charge goes from +1 to −1. (+1/−1) lies 1.38 eV above the valence-band top and 0.26 eV below the conduction-band bottom. It takes more than one electron at once (negative U), and there the charge 0 lies 0.17 eV higher by a hydrogen-like estimate.", "Counting from the valence-band top, the study from r²SCAN+rVV10's energies, in the same gap, has (+1/−1) at 1.27 eV.", "At a charge of +1, it has 1 P at 1.42 Å. At a charge of −1, it has 1 P at 1.47 Å."]}, "run_times": {"this_property": ["Our DFT code, r²SCAN single point (32 atoms, 18 k-points): 18 s on 4 vCPUs (Intel Xeon 6975P-C).", "Our DFT code, r²SCAN single point (32 atoms, 72 k-points): 4 s on one H100 GPU.", "Our DFT code, r²SCAN single point with band energies, 3 runs (32 atoms, 18 k-points): from 4 s (bands at 30 k-points) to 5 s (bands at 82 k-points) on one H100 GPU, summing to 14 s.", "Our DFT code, r²SCAN single point with band energies (32 atoms, 18 k-points, bands at 15 k-points): 47 s on 4 vCPUs (Intel Xeon 6975P-C).", "Our DFT code, r²SCAN single point with band energies, 2 runs (32 atoms): 8 s (18 k-points, bands at 15 k-points) and 19 s (30 k-points, bands at 4 k-points) on 16 vCPUs.", "Our DFT code, HSE06 single point with band energies (32 atoms, 18 k-points, bands at 4 k-points): 8.5 min on 32 vCPUs (Intel Xeon).", "Our DFT code, r²SCAN DFPT Γ-point phonons, permittivity and Born charges with their ground state (32 atoms, 48 k-points, 480-point k-mesh for the field's response in a reduced basis): 62 min on 32 vCPUs (AMD EPYC).", "pydefect, finite-size charge corrections, 14 runs: 2 to 4 s each on 4 vCPUs (Intel Xeon), summing to 40 s.", "Its runs, timed or not, include those on the perfect crystal, and the semilocal search for the defect's structures."]}}